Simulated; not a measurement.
{"formula": "Cu2ZnSnSe4", "space_group": "I-42m", "property": "the band gap in LAK, TASK, mTASK or HLE17, semilocal stand-ins for a hybrid", "method": {"name": "a meta-GGA made for gaps, starting from the crystal as relaxed in r²SCAN", "program": "VASP 6.6.1", "settings": {"functional": "TASK"}, "run_in": "TASK", "in_general": "Each meta-GGA is self-consistent on the ground state's structure and magnetic order, without spin–orbit coupling. In our tests against measured gaps, mean errors for s–p semiconductors and wide-gap insulators were: TASK +0.1 and −0.5 eV, mTASK +0.4 and +0.5, LAK −0.2 and −2.4, HLE17 −0.3 and −1.7, and r²SCAN −0.6 and −2.5. All were low for oxides with empty d shells, and TASK averaged −0.7 in oxides and fluorides. VASP gives the levels, and our own scripts find the band edges. Any check in GPAW calls Libxc through a wrapper of our own for LAK and HLE17, and makes some of its PAW files afresh."}, "structure": {"cell": {"a": 5.689, "c": 11.422}, "sites": [["Cu", "4d", 0, 0.5, 0.25], ["Zn", "2a", 0, 0, 0], ["Sn", "2b", 0, 0, 0.5], ["Se", "8i", 0.2411, 0.2411, 0.1342]], "relaxed_in": "r²SCAN", "starting_structure": "a calculated one from the Materials Project"}, "values": {"band_gap_in_TASK_in_eV": 0.24, "excess_of_the_least_direct_gap_over_the_band_gap_in_TASK_in_eV": 0}, "notes_on_the_results": {"notes": ["Band gap in TASK, by VASP, on the structure that r²SCAN gave: 0.24 eV, direct, at Γ.", "Band gap in r²SCAN itself, by our DFT code in the ground state: none, or under 0.05 eV, as the valence and conduction bands touch or nearly do. Both edges are at Γ. The bands cross or nearly do, for instance at Γ."], "on_the_method": {"caveats": ["This is the stannite ordering. Neutron studies find the kesterite ordering, with Cu and Zn partly mixed."]}}, "run_times": {"this_calculation": ["VASP, TASK ground state and band-edge search (8 atoms, 147 k-points): 2.3 min on 16 vCPUs (Intel Xeon)."]}}